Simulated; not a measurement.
{"formula": "CaMoF6", "space_group": "R-3", "property": "phonon spectrum", "method": {"name": "harmonic phonons by finite displacements in r²SCAN+U", "program": "The DFT code for the forces and phonopy 4.13 for the interpolation, with our own scripts for the force constants and sums", "known_error": "In our tests of r²SCAN on magnetic insulators, mostly with a U, the highest optical frequency at Γ, without any longitudinal shift, was typically 1% from the measured one and at worst 35% (17 crystals), and the entropy, which lacks the spins' part, up to 22% too low (4)."}, "notes": ["The force constants are from frozen waves at 4 distinct wavevectors, on a superlattice that is at least 10 Å across.", "The LO–TO splitting is from Born charges and ε∞ found by perturbation theory with PBEsol+U, on the crystal as relaxed in PBEsol+U, with a U of 4.38 eV on Mo, so the longitudinal modes and the highest frequency are less sure than the rest.", "The optical frequencies at Γ are without the shift of the longitudinal modes.", "The sums over the modes are given whether or not the crystal survives to each temperature, and leave out anharmonicity, thermal expansion and the spins' part.", "An instability between the calculated wavevectors could be missed, as could a weak one to a uniform strain.", "The Debye temperature is that of a Debye spectrum with the same mean frequency, and can lie far from the usual one, which rests on the sound waves.", "A negative frequency is an imaginary one.", "Wavevectors q are in the reciprocal axes of the conventional cell.", "The remaining notes are on the crystal's structure and ground state.", "The gap in r²SCAN+U may be too narrow, but a U on Mo or W can also open a gap in a crystal that is really a metal.", "r²SCAN+U can choose the wrong magnetic order, or give one to a crystal that really has none."], "caution": "Some of these results are doubtful; see the notes after them.", "structure": {"cell": {"a": 5.478, "c": 15.049}, "sites": [["Ca", "3a", 0, 0, 0], ["Mo", "3b", 0, 0, 0.5], ["F", "18f", 0.0274, 0.4022, 0.2448]], "relaxed_in": "r²SCAN+U (U = 2.7 eV on Mo)", "starting_structure": "a calculated one from the Materials Project"}, "values": {"has_imaginary_modes": false, "highest_frequency_cm-1": 667, "optical_frequencies_at_gamma_cm-1": [81, 81, 126, 126, 152, 176, 182, 182, 205, 205, 211, 226, 307, 307, 310, 346, 346, 514, 514, 534, 628], "highest_longitudinal_frequency_at_gamma_cm-1": 667, "frequencies_at_zone_boundary_cm-1": {"q = (0, 1/2, 1)": [36, 42, 64, 74, 95, 135, 137, 139, 154, 155, 191, 198, 209, 220, 230, 313, 320, 333, 337, 474, 526, 533, 554, 623], "q = (0, 0, 3/2)": [40, 40, 85, 85, 89, 110, 110, 112, 154, 154, 203, 213, 240, 240, 266, 274, 274, 315, 344, 344, 519, 519, 634, 653], "q = (1/2, 0, 1/2)": [47, 56, 67, 88, 95, 109, 127, 146, 150, 169, 205, 218, 245, 253, 261, 275, 281, 286, 325, 370, 522, 532, 625, 630]}, "dispersion_cm-1": {"(ζ, 0, 0)": {"ζ = 0": [0, 0, 0, 81, 81, 126, 142, 152, 176, 182, 182, 205, 211, 217, 226, 307, 310, 334, 346, 346, 514, 534, 628, 648], "ζ = 3/8*": [37, 49, 62, 78, 94, 116, 131, 147, 157, 175, 208, 213, 220, 234, 262, 272, 301, 306, 334, 373, 523, 536, 620, 630], "ζ = 3/4*": [24, 56, 62, 84, 95, 102, 139, 142, 147, 174, 192, 208, 214, 252, 265, 273, 294, 318, 344, 368, 517, 534, 622, 634], "ζ = 9/8*": [43, 45, 66, 79, 89, 113, 122, 134, 148, 166, 199, 213, 224, 228, 268, 272, 298, 321, 344, 359, 518, 522, 630, 645], "ζ = 3/2": [36, 42, 64, 74, 95, 135, 137, 139, 154, 155, 191, 198, 209, 220, 230, 313, 320, 333, 337, 474, 526, 533, 554, 623]}, "(ζ, ζ, 0)": {"ζ = 0": [0, 0, 0, 81, 81, 126, 142, 152, 176, 182, 182, 205, 211, 217, 226, 307, 310, 334, 346, 346, 514, 534, 628, 648], "ζ = 1/6*": [-10, 46, 53, 78, 86, 125, 138, 147, 159, 182, 187, 217, 218, 232, 255, 286, 293, 315, 348, 354, 522, 535, 624, 634], "ζ = 1/4*": [25, 59, 64, 84, 94, 110, 133, 149, 166, 179, 183, 212, 219, 253, 259, 271, 285, 316, 345, 371, 527, 539, 610, 629], "ζ = 1/3*": [42, 56, 63, 92, 95, 106, 133, 152, 166, 170, 187, 207, 216, 239, 241, 287, 298, 322, 343, 403, 529, 544, 586, 626], "ζ = 1/2": [36, 42, 64, 74, 95, 135, 137, 139, 154, 155, 191, 198, 209, 220, 230, 313, 320, 333, 337, 474, 526, 533, 554, 623]}, "(0, 0, ζ)": {"ζ = 0": [0, 0, 0, 81, 81, 126, 126, 152, 182, 182, 183, 205, 205, 226, 233, 307, 307, 336, 346, 346, 514, 514, 628, 667], "ζ = 3/8*": [20, 20, 29, 81, 81, 126, 126, 144, 172, 172, 190, 213, 213, 225, 236, 303, 303, 334, 346, 346, 515, 515, 629, 665], "ζ = 3/4*": [37, 37, 55, 80, 80, 125, 125, 131, 157, 157, 198, 220, 224, 224, 246, 293, 293, 327, 345, 345, 517, 517, 630, 660], "ζ = 9/8*": [42, 42, 77, 82, 82, 116, 116, 120, 154, 154, 202, 216, 235, 235, 260, 281, 281, 319, 344, 344, 519, 519, 632, 655], "ζ = 3/2": [40, 40, 85, 85, 89, 110, 110, 112, 154, 154, 203, 213, 240, 240, 266, 274, 274, 315, 344, 344, 519, 519, 634, 653]}}, "density_of_states": {"bin_width_cm-1": 40, "percent_of_modes": [3, 11, 10, 12, 9, 13, 6, 9, 7, 2, 1, 0, 1, 7, 1, 6, 1]}, "mean_frequency_cm-1": 253, "mean_frequency_by_element_cm-1": {"Ca": 226, "Mo": 259, "F": 257}, "debye_temperature_of_the_mean_frequency_K": 486, "widest_gap_cm-1": 39, "branch_groups": [{"branches": 20, "range_cm-1": [0, 474], "kinetic_energy_percent": {"F": 74, "Ca": 15, "Mo": 11}}, {"branches": 4, "range_cm-1": [513, 667], "kinetic_energy_percent": {"F": 79, "Mo": 20}}], "zero_point_energy_meV_per_atom": 47.1, "vibrational_free_energy_meV_per_atom": {"50 K": 46, "100 K": 43, "200 K": 27, "298 K": 2, "600 K": -115, "1000 K": -328}, "vibrational_entropy_J_per_K_mol_atoms": {"50 K": 3.8, "100 K": 9.9, "200 K": 20.6, "298 K": 28.6, "600 K": 44.6, "1000 K": 57.0}, "isochoric_heat_capacity_J_per_K_mol_atoms": {"50 K": 5.9, "100 K": 12.1, "200 K": 18.6, "298 K": 21.4, "600 K": 23.9, "1000 K": 24.6}, "isochoric_specific_heat_at_298_K_J_per_g_K": 0.684, "mean_on_site_force_constant_N_per_m": {"Ca": 145, "Mo": 607, "F": 108}, "rms_displacement_along_one_axis_at_298_K_Å": null, "rms_displacement_along_one_axis_at_0_K_Å": null, "rms_displacement_by_axis_at_298_K_Å": null}, "ground_state": {"method": "r²SCAN+U", "program": "dft", "energy_above_hull_meV_per_atom": 0, "magnetic_order": "ferromagnetic", "kind_of_order_is_decided_in_this_method": false}, "notes_on_the_results": {"notes": ["No mode is imaginary at the wavevectors that were calculated. Between them the interpolation dips to 15i cm⁻¹ in a few modes, which is probably its own error. Calculated directly at q = (1/8, 1/8, 0), where it gave 15i, the lowest mode is 17 cm⁻¹.", "The zone's boundary is listed only where a wave doubles the cell. The softest mode there has 44% of its kinetic energy on Mo, 40% on F and 16% on Ca.", "The displacements are unsettled and may be far off, and the sums at 50 to 200 K are less sure than the rest, since they rest on the longest waves, which the interpolation makes too soft.", "The forces are those of its calculated ferromagnetic order at 0 K.", "The dispersion's lines are in the reciprocal axes of the conventional cell, and run from Γ up to the wave that doubles the primitive cell. A point with * is interpolated, which is least sure for the lowest branches, and can make a real mode imaginary. At ζ = 0 the longitudinal modes have their shift for that direction. Here the interpolation may well make the lowest modes too soft.", "The remaining notes are on the crystal's structure and ground state.", "The magnetic order is undecided, since the lowest states are too close to rank with confidence.", "The gap depends on the order: in r²SCAN+U and on the same k-points, another state, with opposed spins and no net moment, has a gap that is 0.09 eV wider."]}, "run_times": {"this_property": ["r²SCAN+U single point, 2 runs (8 atoms, spin-polarised): 13 s (200 k-points) and 28 s (192 k-points) on 4 vCPUs (AMD EPYC).", "r²SCAN+U single point, 54 runs (spin-polarised): from 16 s (8 atoms, 200 k-points) to 3.4 min (64 atoms, 24 k-points) on 16 vCPUs (AMD EPYC), summing to 54 min.", "PBEsol+U single point, 5 runs (8 atoms, spin-polarised): from 5 s (81 k-points) to 14 s (320 k-points) on 4 vCPUs (AMD EPYC), summing to 36 s.", "PBEsol+U search for the lowest filling of the orbitals, 2 runs (8 atoms, spin-polarised, light settings): 3 s (16 k-points) and 7 s (25 k-points) on 4 vCPUs (AMD EPYC).", "PBEsol+U relaxation (8 atoms, 81 k-points, spin-polarised, 10 steps): 17 s on 4 vCPUs (AMD EPYC).", "PBEsol+U single point with band energies, 2 runs (8 atoms, 320 k-points, spin-polarised): 15 s (bands at 80 k-points) and 17 s (bands at 41 k-points) on 4 vCPUs (AMD EPYC).", "PBEsol+U DFPT permittivity and Born charges with their ground state (8 atoms, 5×5×5 k-mesh, further k-points of its own for the field's response, spin-polarised): 34 s on 16 vCPUs (AMD EPYC).", "phonopy, phonon spectrum and thermal properties from given force constants (8 atoms): 3 s on 4 vCPUs (AMD EPYC).", "phonopy, phonon density of states from given force constants (8 atoms): 2 s on 4 vCPUs (AMD EPYC).", "phonopy, phonon dispersion from given force constants (8 atoms): 1 s on 4 vCPUs (AMD EPYC).", "Together these used 15 vCPU-hours."]}}